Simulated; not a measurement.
{"series": "CoHCl* → CoCl* + H*, on the clean faces of conductors", "what_changes": "the face", "about": "These values are gathered from the members' own records, and the series may have further members that aren't given here. A pair of members is compared in the methods that have both. The methods disagree on it if two put it in opposite orders, each by more than any stated margin, and it's otherwise too close to tell if one is within that margin. Signs are counted likewise. A percentage is null where the mean size is within the margin. Agreement between methods doesn't show that they're right.", "quantities": [{"quantity": "the reaction's energy, in eV", "methods_and_checks": ["Plane-wave PAW DFT. rev-vdW-DF2 made the structures and vibrations, from starts that learned potentials proposed, and r²SCAN+rVV10, optB88-vdW and RPBE are single points on those structures. optB88-vdW is close kin to rev-vdW-DF2, so their agreement shows little, and RPBE has no dispersion, so it binds large fragments too weakly. A star marks what is adsorbed. Each fragment is alone in its cell on a clean face, where a film that grows is crowded and rough. Energies are electronic, with no zero-point energy unless they say so. Against 9 binding energies of H, O and small molecules on Ru, Rh and Ir, derived from measurements, the mean absolute error was 0.33 eV (29% of the mean size) in rev-vdW-DF2, 0.49 (43%) in r²SCAN+rVV10, 0.33 (29%) in optB88-vdW and 0.29 (25%) in RPBE. In rev-vdW-DF2, all of them were too strong. RPBE's error is mostly that of NH₃ and two alkanes, which it binds too weakly or not at all. In rev-vdW-DF2, 7 differences between them of over 0.2 eV (0.61 on average) were 25% off, and 100% had the right sign. So rev-vdW-DF2 missed our pass mark (0.2 eV and 25%, with differences under 50% off and 85% right in sign). Trends between faces are barely tested. No measured case had a halogen, a precursor or a large ligand, or was on Mo or a compound. In all 26 whole reactions that were checked against tabulated enthalpies (of metal halides, carbonyls and RuO₄), all four methods put the way from the gaseous precursor to the film too far uphill, by a mean 1.6 to 1.9 eV a molecule (47% to 57% of the mean size). Their spread doesn't show this error, and how it's shared among the steps is unknown."], "members": [{"member": "Co(0001)", "rev-vdW-DF2": -0.05, "r²SCAN+rVV10": -0.27, "optB88-vdW": -0.04, "RPBE": -0.34}, {"member": "CoAl(110)", "note": "CoHCl* has a moment, but r²SCAN+rVV10 would make the whole slab a magnet. So that method ran without spin, and its energy includes rev-vdW-DF2's change with spin, of -0.54 eV. CoHCl* had the program's warning on its electronic state: unconfirmed state. CoCl* has a moment, but r²SCAN+rVV10 would make the whole slab a magnet. So that method ran without spin, and its energy includes rev-vdW-DF2's change with spin, of -0.49 eV. CoCl* had the program's warning on its electronic state: lower energy magnetic state.", "rev-vdW-DF2": -0.32, "r²SCAN+rVV10": -0.37, "optB88-vdW": -0.31, "RPBE": -0.34}], "agreement": {"margin": 0.05, "all methods but RPBE": {"on_each_member's_sign": {"agree": 1, "disagree": 0, "too_close_to_tell": 1}, "on_each_pair's_order": {"agree": 1, "disagree": 0}}, "all methods": {"on_each_member's_sign": {"agree": 1, "disagree": 0, "too_close_to_tell": 1}, "on_each_pair's_order": {"agree": 0, "disagree": 0, "too_close_to_tell": 1}}, "r²SCAN+rVV10 against rev-vdW-DF2": {"on_each_member's_sign": {"agree": 1, "disagree": 0, "too_close_to_tell": 1}, "on_each_pair's_order": {"agree": 1, "disagree": 0}, "mean_difference": -0.135, "mean_absolute_difference_as_percent_of_the_mean_size": 73.0, "mean_absolute_difference_in_changes_between_members_as_percent_of_their_mean_size": 63.0}, "optB88-vdW against rev-vdW-DF2": {"on_each_member's_sign": {"agree": 1, "disagree": 0, "too_close_to_tell": 1}, "on_each_pair's_order": {"agree": 1, "disagree": 0}, "mean_difference": 0.01, "mean_absolute_difference_as_percent_of_the_mean_size": 5.4, "mean_absolute_difference_in_changes_between_members_as_percent_of_their_mean_size": 0.0}, "RPBE against rev-vdW-DF2": {"on_each_member's_sign": {"agree": 1, "disagree": 0, "too_close_to_tell": 1}, "on_each_pair's_order": {"agree": 0, "disagree": 0, "too_close_to_tell": 1}, "mean_difference": -0.155, "mean_absolute_difference_as_percent_of_the_mean_size": 83.8, "mean_absolute_difference_in_changes_between_members_as_percent_of_their_mean_size": 100.0}}}, {"quantity": "the barrier, as the rise from the reactants to the highest of them, the top and the products, in eV", "methods_and_checks": ["Plane-wave PAW DFT. rev-vdW-DF2 made the structures and vibrations, from starts that learned potentials proposed, and r²SCAN+rVV10, optB88-vdW and RPBE are single points on those structures. optB88-vdW is close kin to rev-vdW-DF2, so their agreement shows little, and RPBE has no dispersion, so it binds large fragments too weakly. A star marks what is adsorbed. Each fragment is alone in its cell on a clean face, where a film that grows is crowded and rough. Energies are electronic, with no zero-point energy unless they say so. Against 15 barriers of small molecules on Ru, Rh, Ir and NiAl, derived from measurements (three are those of functionals that match molecular beams, one of them RPBE), the mean absolute error was 0.41 eV (46% of the mean size) in rev-vdW-DF2, 0.50 (55%) in r²SCAN+rVV10, 0.35 (39%) in optB88-vdW and 0.16 (18%) in RPBE. On average rev-vdW-DF2 put the 7 from the gas 0.56 eV (77%) too low, the 5 splittings on the surface 0.29 eV (31%) too low and the 3 recombinations 0.28 eV (22%) too high. In rev-vdW-DF2, 29 differences between them of over 0.2 eV (0.87 on average) were 58% off, and 86% had the right sign. So rev-vdW-DF2 missed our pass mark (0.2 eV and 25%, with differences under 50% off and 85% right in sign). RPBE met it. Trends between faces are barely tested. No measured case had a halogen, a precursor or a large ligand, or was on Mo or a silicide. In all 26 whole reactions that were checked against tabulated enthalpies (of metal halides, carbonyls and RuO₄), all four methods put the way from the gaseous precursor to the film too far uphill, by a mean 1.6 to 1.9 eV a molecule (47% to 57% of the mean size). Their spread doesn't show this error, and how it's shared among the steps is unknown."], "members": [{"member": "Co(0001)", "rev-vdW-DF2": 0.2, "r²SCAN+rVV10": 0.06, "optB88-vdW": 0.21, "RPBE": 0.18}, {"member": "CoAl(110)", "note": "CoHCl* has a moment, but r²SCAN+rVV10 would make the whole slab a magnet. So that method ran without spin, and its energy includes rev-vdW-DF2's change with spin, of -0.54 eV. CoHCl* had the program's warning on its electronic state: unconfirmed state. CoCl* has a moment, but r²SCAN+rVV10 would make the whole slab a magnet. So that method ran without spin, and its energy includes rev-vdW-DF2's change with spin, of -0.49 eV. CoCl* had the program's warning on its electronic state: lower energy magnetic state. The top has a moment, but r²SCAN+rVV10 would make the whole slab a magnet. So that method ran without spin, and its energy includes rev-vdW-DF2's change with spin, of -0.66 eV. The top had the program's warning on its electronic state: unconfirmed state. ", "rev-vdW-DF2": 0.05, "r²SCAN+rVV10": 0.05, "optB88-vdW": 0.06, "RPBE": 0.01}], "agreement": {"margin": 0.05, "all methods but RPBE": {"on_each_member's_sign": {"agree": 1, "disagree": 0, "too_close_to_tell": 1}, "on_each_pair's_order": {"agree": 0, "disagree": 0, "too_close_to_tell": 1}}, "all methods": {"on_each_member's_sign": {"agree": 1, "disagree": 0, "too_close_to_tell": 1}, "on_each_pair's_order": {"agree": 0, "disagree": 0, "too_close_to_tell": 1}}, "r²SCAN+rVV10 against rev-vdW-DF2": {"on_each_member's_sign": {"agree": 1, "disagree": 0, "too_close_to_tell": 1}, "on_each_pair's_order": {"agree": 0, "disagree": 0, "too_close_to_tell": 1}, "mean_difference": -0.07, "mean_absolute_difference_as_percent_of_the_mean_size": 56.0, "mean_absolute_difference_in_changes_between_members_as_percent_of_their_mean_size": 93.3}, "optB88-vdW against rev-vdW-DF2": {"on_each_member's_sign": {"agree": 1, "disagree": 0, "too_close_to_tell": 1}, "on_each_pair's_order": {"agree": 1, "disagree": 0}, "mean_difference": 0.01, "mean_absolute_difference_as_percent_of_the_mean_size": 8.0, "mean_absolute_difference_in_changes_between_members_as_percent_of_their_mean_size": 0.0}, "RPBE against rev-vdW-DF2": {"on_each_member's_sign": {"agree": 1, "disagree": 0, "too_close_to_tell": 1}, "on_each_pair's_order": {"agree": 1, "disagree": 0}, "mean_difference": -0.03, "mean_absolute_difference_as_percent_of_the_mean_size": 24.0, "mean_absolute_difference_in_changes_between_members_as_percent_of_their_mean_size": 13.3}}}]}